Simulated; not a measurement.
{"formula": "YCo2Al8", "space_group": "Pbam", "property": "orbital make-up of the electronic states", "method": {"name": "r²SCAN, with Löwdin's projections of the states", "program": "our DFT code", "known_error": "In our tests on 61 crystals, our DFT code and VASP agreed within 0.05 eV on a centre and 1 point on a share nine times in ten, but another choice of orbitals often changes a share by 10 to 60% of itself, and typically moves a centre by 0.1 eV, or by 0.3 for an early metal's d and 0.7 for a metal's p."}, "notes": ["Our DFT code projects the states on free atoms' orbitals, made orthogonal by Löwdin's method, and our own script averages over energy, so counts and shares are approximate.", "A shell's centre is the mean energy of the middle 80% of its filled states, over all its element's atoms, and its marks are the means around their 10% and 90% points. Its count includes its share of the bonds, so a formally empty shell has one too.", "Energies are from the Fermi level, and states are counted down to −12 eV, or −17 for Y 4d and Al 3p. A shell may have gaps between its marks, so its centre is a mean and needn't be a level. Weight in a distant band can pull a mark far out, and the centre too.", "Densities of states are of both spins, and are converged to about 5%, except beside narrow peaks and in dips. Those at the Fermi level are averaged over about 0.1 eV, so beside a steep edge they take in its tail.", "The rest of the states lies in shells that aren't named, such as most elements' outer s, or in no orbital, as between the atoms. Most metals' empty p shells aren't projected on, so their neighbours' counts and shares take in part of that weight.", "The d shell of Y is wide enough to take in part of the neighbours' states, so its weight in the filled states and at the Fermi level can be too high."], "structure": {"cell": {"a": 12.339, "b": 14.251, "c": 3.935}, "sites": [["Y", "4g", 0.159, 0.1813, 0], ["Co", "4g", 0.0344, 0.5944, 0], ["Co", "4g", 0.1522, 0.9039, 0], ["Al", "2a", 0, 0, 0], ["Al", "2d", 0, 0.5, 0.5], ["Al", "4g", 0.0972, 0.7472, 0], ["Al", "4g", 0.1594, 0.4558, 0], ["Al", "4h", 0.0257, 0.868, 0.5], ["Al", "4h", 0.0467, 0.3201, 0.5], ["Al", "4h", 0.1601, 0.6212, 0.5], ["Al", "4h", 0.1684, 0.0086, 0.5], ["Al", "4h", 0.2362, 0.8269, 0.5]], "relaxed_in": "r²SCAN", "starting_structure": "a calculated one from the Alexandria database"}, "values": {"filled_shells": {"Y 4d": {"electrons_per_atom": 2.3, "centre_eV": -2.91, "lower_mark_eV": -6.2, "upper_mark_eV": -0.7}, "Co 3d": {"electrons_per_atom": 8.1, "centre_eV": -2.2, "lower_mark_eV": -3.8, "upper_mark_eV": -1.0}, "Al 3p": {"electrons_per_atom": 2.2, "centre_eV": -4.11, "lower_mark_eV": -8.3, "upper_mark_eV": -1.1}}, "states_at_the_fermi_level_per_eV_per_atom": 0.35, "mean_states_per_eV_per_atom_in_ranges_from_the_fermi_level": {"−1.5 to 0 eV": 0.45, "−0.3 to 0 eV": 0.25, "0 to 0.3 eV": 0.34, "0 to 1.5 eV": 0.43}, "shares_at_the_fermi_level_percent": {"Al 3p": 37, "Co 3d": 33, "Y 4d": 14, "the rest": 16}, "states_at_the_fermi_level_per_eV_per_atom_of_its_element": {"Y 4d": 0.56, "Co 3d": 0.64, "Al 3p": 0.18}}, "ground_state": {"method": "r²SCAN", "program": "our DFT code", "energy_above_hull_meV_per_atom": 0, "magnetic_order": "none"}, "notes_on_the_results": {"notes": ["Within 1.5 eV of the Fermi level the density of states, per eV and atom and averaged over about 0.1 eV, is highest (0.77) at −1.20 eV. Within 1.5 eV of the Fermi level it is lowest (0.18) at −0.30 eV."]}, "run_times": {"this_property": ["Our DFT code, r²SCAN single point with density of states (44 atoms, 81 k-points, 510-point k-mesh for the density of states): 2.2 min on 16 vCPUs (AMD EPYC)."]}}